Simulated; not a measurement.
{"formula": "SrCaMnSe3", "space_group": "Cmcm", "property": "electric field gradients and quadrupole couplings", "method": {"name": "r²SCAN+rVV10", "program": "dft", "known_error": "In our tests on 74 crystals, none a known magnet or with a U, 83 quadrupole couplings lay typically 10% from the measured ones, but small ones can be far off, and in four salts with nearly degenerate d orbitals Fe's Mössbauer splittings were mostly 1.6 to 3 times too large."}, "notes": ["The gradients are for atoms at rest. Vzz is the tensor's principal value of largest size. A coupling is the size of eQVzz/h, for the isotope's tabulated quadrupole moment Q (Stone, IAEA, INDC(NDS)-0833, 2021). A site's number counts its element's sites in the structure's order.", "The gradients are those of the magnetic state, whose order, uneven filling of the orbitals or slight distortion can give a site a gradient or an asymmetry that the structure's symmetry forbids. Where it makes a site's atoms differ, the largest is given. An NQR line leaves out the hyperfine field of that order, which would split it.", "The remaining notes are on the crystal's structure and ground state.", "Without a U, the gap in r²SCAN+rVV10 of a compound with moments on an open d shell can be several times too narrow.", "r²SCAN+rVV10 can choose the wrong magnetic order, or give one to a crystal that really has none."], "caution": "Some of these results are doubtful; see the notes after them.", "values": {"sites": {"Sr": {"Vzz_1e21_V_per_m2": -3.09, "asymmetry": 0.14, "isotope": "87Sr", "quadrupole_coupling_size_MHz": 22.8, "highest_NQR_line_MHz": 3.79}, "Ca": {"Vzz_1e21_V_per_m2": 0.85, "asymmetry": 0.06, "isotope": "43Ca", "quadrupole_coupling_size_MHz": 0.836, "highest_NQR_line_MHz": 0.179}, "Mn": {"Vzz_1e21_V_per_m2": -2.22, "asymmetry": 0.95, "Vzz_axis": "along c", "isotope": "55Mn", "quadrupole_coupling_size_MHz": 17.7, "highest_NQR_line_MHz": 4.73}, "Se1": {"Vzz_1e21_V_per_m2": 7.26, "asymmetry": 1.0}, "Se2": {"Vzz_1e21_V_per_m2": 5.91, "asymmetry": 0.08}}}, "structure": {"cell": {"a": 4.171, "b": 13.65, "c": 11.002}, "sites": [["Sr", "4c", 0, 0.2458, 0.25], ["Ca", "4a", 0, 0, 0], ["Mn", "4c", 0, 0.5268, 0.25], ["Se", "4c", 0, 0.9198, 0.25], ["Se", "8f", 0, 0.3598, 0.5739]], "relaxed_in": "r²SCAN+rVV10", "starting_structure": "a calculated one from the Open Quantum Materials Database"}, "ground_state": {"method": "r²SCAN+rVV10", "program": "dft", "energy_above_hull_meV_per_atom": 58, "magnetic_order": "antiferromagnetic"}, "notes_on_the_results": {"notes": ["By Löwdin's projections, Mn's d orbitals hold 5.42 electrons, and dxy + dx²−y² − (dxz + dyz)/2 − dz² is −0.02, with z along the axis of Vzz. These counts move charge from anions to cations, so they compare only between sites with like neighbours, and to about 0.03 electron. A positive imbalance makes Vzz more positive, but uneven p orbitals, which aren't counted, often outweigh it.", "Where the asymmetry is near 1, Vzz's sign and axis say little."]}, "run_times": {"this_property": ["r²SCAN+rVV10 single point with electric field gradients (24 atoms, 72 k-points, spin-polarised): 46 s on 16 vCPUs (AMD EPYC).", "r²SCAN+rVV10 single point (24 atoms, 72 k-points, spin-polarised): 1.9 min on 16 vCPUs (AMD EPYC).", "Together these used 43 vCPU-minutes."]}}